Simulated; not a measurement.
{"formula": "Na3GaS3", "space_group": "P2_1/c", "property": "surface energy and band edges", "of": {"face": "(0 0 1)", "termination": "S, with Na at 0.22 Å beneath it as cut"}, "method": {"name": "r²SCAN on a slab, with HSE06 for the band edges that are marked so", "program": "dft", "known_error": "In our tests on ten faces, ionisation energies were on average 0.4 eV off in HSE06 and 0.8 in r²SCAN, and up to 1.1 and 1.7 too low (MgO), and seven faces' affinities 0.3 and 0.4 eV off on average, and up to 0.9 and 1.2; the surface energy is untested."}, "notes": ["The band edges are the crystal's own, and leave out the face's states in the gap.", "The cut breaks 20.2 Na–S (2.77 to 3.54 Å) bonds per nm², for the two new faces together.", "The slab is bare and stoichiometric. A learned potential (PET-OMat) chose its cut and starting positions, from which r²SCAN relaxed it, with its middle held. A reconstruction may have been missed.", "The remaining notes are on the crystal's structure and ground state.", "The gap in r²SCAN is typically 20 to 30% too narrow, by our tests."], "structure": {"cell": {"a": 7.17, "b": 6.903, "c": 14.47, "beta": 118.94}, "sites": [["Na", "4e", 0.0672, 0.0365, 0.29], ["Na", "4e", 0.2722, 0.5044, 0.6104], ["Na", "4e", 0.3076, 0.0043, 0.6012], ["Ga", "4e", 0.332, 0.6416, 0.4168], ["S", "4e", 0.0491, 0.7447, 0.9258], ["S", "4e", 0.3431, 0.7417, 0.2725], ["S", "4e", 0.3538, 0.1969, 0.9302]], "relaxed_in": "r²SCAN", "starting_structure": "a calculated one from the Materials Project", "slab": {"atoms": 56, "thickness_A": 25.3, "surface_cell": {"a": 6.9, "b": 7.17, "gamma": 90.0}}}, "values": {"surface_energy_J_per_m2": 0.34, "ionisation_energy_eV": 5.35, "electron_affinity_eV": 1.85, "ionisation_energy_hse06_eV": 5.78, "electron_affinity_hse06_eV": 1.81, "gap_at_face_eV": 3.35, "filled_surface_states_above_valence_top_eV": 0.15, "tensile_surface_stress_averaged_over_directions_N_per_m": 0.1, "outer_atoms_move_out_from_slab_middle_A": {"S": -0.09}}, "ground_state": {"method": "r²SCAN", "program": "dft", "energy_above_hull_meV_per_atom": 0, "magnetic_order": "none"}, "run_times": {"this_property": ["The learned potential PET-OMat, first guess at the structure, which DFT may not use (28 atoms): 14 s on 4 vCPUs (Intel Xeon).", "The learned potential PET-OMat, screening and relaxations of candidate slabs, 3 runs (at most 128 atoms): from 68 s (1 face) to 12 min (13 faces) on 16 vCPUs (AMD EPYC), summing to 15 min.", "r²SCAN relaxation in a fixed cell, 3 runs (cell with vacuum): from 65 s (28 atoms, 9 k-points, 5 steps) to 2.3 min (56 atoms, 6 k-points, 6 steps) on 4 vCPUs (Intel Xeon), summing to 5.0 min.", "r²SCAN relaxation in a fixed cell, 5 runs (cell with vacuum): from 28 s (56 atoms, 9 k-points, 4 steps) to 59 s (84 atoms, 6 k-points, 4 steps) on 16 vCPUs (AMD EPYC), summing to 3.5 min.", "r²SCAN single point, 10 runs: from 24 s (28 atoms, 4 k-points, cell with vacuum) to 6.1 min (56 atoms, 6 k-points, cell with vacuum) on 4 vCPUs, summing to 12 min.", "r²SCAN single point, 5 runs (cell with vacuum): from 17 s (56 atoms, 6 k-points) to 41 s (84 atoms, 6 k-points) on 16 vCPUs (AMD EPYC), summing to 2.3 min.", "r²SCAN single point with band energies, 4 runs (cell with vacuum): from 65 s to 1.9 min (both of those: 84 atoms, 6 k-points, bands at 14 k-points) on 16 vCPUs (AMD EPYC), summing to 6.2 min.", "r²SCAN single point with band energies, 2 runs (28 atoms, bands at 1 k-point): 14 s (8 k-points) and 15 s (12 k-points) on 4 vCPUs (AMD EPYC).", "HSE06 single point with band energies (28 atoms, 8 k-points, bands at 2 k-points): 27 s on 16 vCPUs (AMD EPYC).", "HSE06 single point, 4 runs (cell with vacuum): from 29 s (28 atoms, 4 k-points) to 52 s (56 atoms, 2 k-points) on 16 vCPUs (AMD EPYC), summing to 2.9 min.", "Together these used 9.2 vCPU-hours.", "These runs were for 4 cuts of its faces together."]}}